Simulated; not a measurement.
{"formula": "Eu2Co3O8", "space_group": "C2/m", "property": "Mössbauer parameters", "of": {"nucleus": "151Eu"}, "method": {"name": "r²SCAN", "program": "dft", "known_error": "In our tests its isomer shifts missed 26 measured ones by 1.3 mm/s on average, of a range of 14."}, "notes": ["The parameters are for atoms at rest. Velocities are for the γ ray of 21.54 keV. They are calculated without the U, on the structure and in the magnetic order that r²SCAN+U gave. The coupling is eQVzz, for the ground level's tabulated quadrupole moment Q of +903 mb (Stone, IAEA, INDC(NDS)-0833, 2021).", "The isomer shift is against EuF₃, from the density at the nucleus by a straight line that is fitted to the measured shifts of 26 sites. It spreads the shifts of Eu(II) about half as widely again as they are measured. For Eu(III) it has held only in oxides and a fluoride. Beside Cl and Br, r²SCAN left that ion partly divalent, and its shift 4 mm/s too low. We haven't compared this nucleus's calculated couplings with measured ones.", "Spin–orbit coupling is left out, which can move the gradients at and beside Eu. In our tests it moved some heavy elements' by next to nothing, and Bi's in Bi₂Se₃ by over half.", "The gradients are those of the magnetic state, whose order, uneven filling of the orbitals or slight distortion can give a site a gradient or an asymmetry that the structure's symmetry forbids.", "The remaining notes are on the crystal's structure and ground state.", "r²SCAN puts Eu's filled 4f levels too high, which narrows the gap of a compound of divalent Eu or closes it, and its volume can be 5% too small. It also binds trivalent Eu too weakly, by about 0.6 eV for each Eu atom beyond its usual error, in our test against measurement.", "Beside the open 4f shell of trivalent Ce, Eu or Yb, the gap in r²SCAN+U usually opens at the 4f levels, and was 4 to 8 times too narrow in our tests on five oxides.", "r²SCAN+U can choose the wrong magnetic order, or give one to a crystal that really has none."], "caution": "The crystal's structure or ground state is in some doubt; see the notes after the results.", "values": {"sites": {"Eu": {"isomer_shift_mm_per_s": -0.1, "quadrupole_coupling_mm_per_s": null}}}, "structure": {"cell": {"a": 10.901, "b": 5.83, "c": 4.959, "beta": 109.71}, "sites": [["Eu", "4i", 0.2788, 0, 0.8167], ["Co", "2a", 0, 0, 0], ["Co", "4h", 0, 0.2512, 0.5], ["O", "4i", 0.0956, 0, 0.4024], ["O", "4i", 0.3954, 0, 0.5389], ["O", "8j", 0.1011, 0.2192, 0.898]], "relaxed_in": "r²SCAN+U (U = 2.3 eV on Co)", "starting_structure": "a guess, made by putting other elements into another crystal's structure, and relaxing or resizing it with learned potentials"}, "ground_state": {"method": "r²SCAN+U", "program": "dft", "energy_above_hull_meV_per_atom": 70, "magnetic_order": "antiferromagnetic", "kind_of_order_is_decided_in_this_method": false}, "notes_on_the_results": {"notes": ["At Eu the calculation gives a quadrupole coupling eQVzz of −16.87 mm/s, from Vzz = −13.4 at 70° to its shortest bond (to O) and η = 0.05, with Vzz in 10²¹ V/m².", "No quadrupole coupling is given as a value, since the f shell isn't half full, and this calculation can't be relied on for which of its orbitals are filled.", "No hyperfine field is given, since in our tests at Eu and Gd its contact part was 3 to 8 times the whole measured field.", "The remaining notes are on the crystal's structure and ground state.", "Its Eu has a moment of about 6 μB, which marks it as trivalent, or nearly so. The real trivalent ion has no moment in its ground state, since its orbital moment, which is left out here, cancels its spin. r²SCAN+U also puts its one empty majority-spin 4f level at or just above the Fermi level, which closes any real gap or makes it far too narrow.", "The magnetic order is undecided, since the lowest states are too close to rank with confidence.", "The gap depends on the order: in r²SCAN+U and on the same k-points, another state, with a net moment of 13.0 μB per formula unit, has a gap that is 0.22 eV narrower.", "The electrons with a U may settle in several states, and this is the lowest that a search found in this cell."]}, "run_times": {"this_property": ["r²SCAN single point (26 atoms, 32 k-points, spin-polarised): 7.7 min on 4 vCPUs (AMD EPYC).", "r²SCAN single point (26 atoms, 162 k-points, spin-polarised): 8.6 min on 16 vCPUs (AMD EPYC).", "r²SCAN single point with electric field gradients (26 atoms, 162 k-points, spin-polarised): 9.7 min on 16 vCPUs (AMD EPYC).", "Together these used 5.4 vCPU-hours."]}}